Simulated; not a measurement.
{"formula": "In2P2S6", "space_group": "Pc", "property": "spin–orbit splittings at the band edges", "method": {"name": "r²SCAN with spin–orbit coupling", "program": "dft", "known_error": "In our tests on 11 semiconductors with no atom heavier than tellurium, r²SCAN's split-off energies were typically 5% under the measured ones (in Carrier and Wei, arXiv:cond-mat/0403409), while its gaps are usually too narrow, and its spin splittings have had only one test against measurement (Sakano et al., arXiv:1205.3005)."}, "notes": ["The bands, and so the gap, were made self-consistent with spin–orbit coupling, with no atom moved.", "Coordinates of k are in the reciprocal axes of the conventional cell."], "caution": "The crystal's structure or ground state is in some doubt; see the notes after the results.", "values": {"r²SCAN_gap_without_the_coupling_eV": 0.86, "r²SCAN_gap_with_the_coupling_eV": 0.86, "valence_top_at": "near k = (0.04, 0.5, −0.04)", "conduction_bottom_at": "near k = (0.38, 0.5, −0.71)", "valence_spin_splitting_meV": 4, "valence_spin_splitting_coefficient_α_eV_Å": 0.05, "conduction_spin_splitting_meV": 1}, "structure": {"cell": {"a": 6.404, "b": 7.716, "c": 11.574, "beta": 123.32}, "sites": [["In", "2a", 0, 0.0576, 0], ["In", "2a", 0.4236, 0.4193, 0.5486], ["P", "2a", 0.1003, 0.3135, 0.7434], ["P", "2a", 0.3505, 0.0818, 0.844], ["S", "2a", 0.1384, 0.1018, 0.3597], ["S", "2a", 0.2904, 0.525, 0.7611], ["S", "2a", 0.4508, 0.0169, 0.2182], ["S", "2a", 0.6453, 0.1847, 0.0209], ["S", "2a", 0.857, 0.2467, 0.5403], ["S", "2a", 0.9518, 0.3423, 0.8627]], "relaxed_in": "r²SCAN+rVV10", "starting_structure": "a calculated one from the Alexandria database"}, "ground_state": {"method": "r²SCAN+rVV10", "program": "dft", "energy_above_hull_meV_per_atom": 135, "magnetic_order": "none"}, "notes_on_the_results": {"notes": ["Without the coupling, neither edge is a threefold level that lies clear of the other bands, so no split-off energy is given.", "Spins at the valence edge: the band's two branches lie 3.8 meV apart. The edge lies 0.041 Å⁻¹ from the zone-boundary point k = (0, 0.5, 0), where time reversal makes them meet, and 1.4 meV higher than the band there. Near that point they part by 2αk, with a linear coefficient α of 0.05 eV Å along [2 0 −1], under 0.05 along [0 1 0], and next to nothing at right angles to both. The spins mix Rashba's pattern with Dresselhaus's. Their component along any one axis makes up at most 83% of their squared length, with each direction of k weighted by its splitting squared. Rashba's pattern makes up 54% of the spins' squared length, with the same weights.", "Spins at the conduction edge: the band's two branches lie 1.3 meV apart. The edge lies 0.164 Å⁻¹ from the zone-boundary point k = (0.5, 0.5, 0), where time reversal makes them meet, and 11 meV lower than the band there. That is more than the splitting, so the edge has been moved by something else, and no linear coefficient describes it.", "The remaining notes are on the crystal's structure and ground state.", "At its size, the gap in r²SCAN+rVV10 is typically 20 to 40% too narrow, by our tests, and can be under half the real one."]}, "run_times": {"this_property": ["r²SCAN single point (20 atoms, 24 k-points): 13 s on 4 vCPUs (AMD EPYC).", "r²SCAN single point (20 atoms, 80 k-points): 11 s on 16 vCPUs (AMD EPYC).", "r²SCAN single point with band energies, 2 runs (20 atoms, 54 k-points): 16 s (bands at 31 k-points) and 31 s (bands at 114 k-points) on 16 vCPUs (AMD EPYC).", "r²SCAN+SOC single point with band energies (20 atoms, 36 k-points, with a search for the band edges over many further k-points): 1.9 min on 16 vCPUs (AMD EPYC).", "Together these used 47 vCPU-minutes."]}}